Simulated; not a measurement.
{"formula": "ScNi2Cu", "space_group": "P4/mmm", "property": "electric field gradients and quadrupole couplings", "method": {"name": "r²SCAN", "program": "our DFT code", "known_error": "In our tests on 74 crystals, 83 quadrupole couplings of various elements lay typically 10% from the measured ones, and within 25% four times in five, though small ones can be far off."}, "notes": ["The gradients are for atoms at rest. Vzz is the tensor's principal value of largest size. A coupling is the size of eQVzz/h, for the isotope's tabulated quadrupole moment Q (Stone, IAEA, INDC(NDS)-0833, 2021).", "The gradient at Ni is less sure than the known error says. In our repeats of gradients over 0.3 × 10²¹ V/m² that passed our other checks, our DFT code's and VASP's sizes differed by over a quarter at 17 of 48 sites of Ni and 12 of 44 of Ir, against 4% of all others."], "caution": "Some of these results are doubtful; see the notes after them.", "structure": {"cell": {"a": 3.796, "c": 3.537}, "sites": [["Sc", "1a", 0, 0, 0], ["Ni", "2e", 0, 0.5, 0.5], ["Cu", "1c", 0.5, 0.5, 0]], "relaxed_in": "r²SCAN", "starting_structure": "a calculated one from the Alexandria database"}, "values": {"sites": {"Sc": {"Vzz_1e21_V_per_m2": 0.03}, "Ni": {"Vzz_1e21_V_per_m2": -3.83, "asymmetry": 0.06, "isotope": "61Ni", "quadrupole_coupling_size_MHz": 15.0, "highest_NQR_line_MHz": 7.5}, "Cu": {"Vzz_1e21_V_per_m2": -2.28, "asymmetry": 0.0, "Vzz_axis": "along c", "isotope": "63Cu", "quadrupole_coupling_size_MHz": 12.1, "highest_NQR_line_MHz": 6.07}}}, "ground_state": {"method": "r²SCAN", "program": "our DFT code", "energy_above_hull_meV_per_atom": 50, "magnetic_order": "none"}, "notes_on_the_results": {"notes": ["By Löwdin's projections, Cu's d orbitals hold 9.69 electrons, and dxy + dx²−y² − (dxz + dyz)/2 − dz² is −0.02, with z along the axis of Vzz. These counts move charge from anions to cations, so they compare only between sites with like neighbours, and to about 0.03 electron. A positive imbalance makes Vzz more positive, but uneven p orbitals, which aren't counted, often outweigh it.", "At Sc and Ni, a coarser mesh of k-points may change the gradient by up to a quarter, or by 0.04 × 10²¹ V/m² where it is small.", "At Sc the asymmetry comes out as 0.00, and 45Sc's coupling and highest NQR line as 0.175 and 0.038 MHz. Only Vzz is given as a value, and it shows only that the gradient is near zero, since in a metal so small a one may be mostly the k-mesh's noise."]}, "run_times": {"this_property": ["Our DFT code, r²SCAN single point with electric field gradients (4 atoms, 19,404 k-points): 13 s on 16 vCPUs (AMD EPYC).", "Our DFT code, r²SCAN single point with electric field gradients (4 atoms, 7,200 k-points): 21 s on 4 vCPUs (AMD EPYC).", "Our DFT code, r²SCAN single point (4 atoms, 4,056 k-points): 27 s on 4 vCPUs (AMD EPYC).", "Together these used 6.7 vCPU-minutes."]}}